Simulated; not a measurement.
{"title": "Ca dissolved in Ti₅Si₃", "series": ["Ca in silicides, on a metal's site", "Ca in silicides, on a non-metal's site", "Guests in Ti₅Si₃, on the Si site", "Guests in Ti₅Si₃, on the Ti site"], "method": "Plane-wave PAW DFT in our DFT code, in a neutral periodic cell of the ideal crystal, of fixed size, at 0 K, with no zero-point energy or spin–orbit coupling. The learned potential PET-OMat-S 1.0 proposed starting structures, and gives none of the values. r²SCAN relaxed them with quicker settings: a 2×2×2 k-mesh, a smearing of 0.2 eV, coarser grids, larger cores for a host's late metals, and plane waves that fade out around 390 eV. r²SCAN's energies are single points at those structures, on a 5×5×5 mesh (interpolated from a coarser one) with that cutoff at 390 eV and a search for lower electronic and magnetic states, and are extrapolated from a smearing of 0.1 eV to none. PBEsol, RPBE and optB86b-vdW gave single points on the coarse mesh, with spin only where r²SCAN has moments and with those structures stretched to each one's own lattice, and take r²SCAN's correction for the mesh.", "definitions": "A solution energy is that of putting one guest atom in the crystal, and is positive where that costs energy. The guest comes from face-centred cubic Ca. A removed host atom goes to a reservoir at either of two limits. Each is where the host meets that pure element (hexagonal close-packed Ti; diamond-cubic Si) or, if that comes first, where the other element's vacancies cost nothing. Each method has its own limits, which are named as in r²SCAN. These are outer bounds, which ignore antisites, the host's other compounds and any that the guest would form. A relaxation volume is by how much the defect would swell the crystal at a fixed shape (which the bulk modulus also assumes), from the cell's pressure. The strain energy is roughly what that swelling would take off the solution energy, and hasn't been taken off. A route's highest saddle includes the making of any vacancy, and so is its activation energy in equilibrium, along its easiest direction. Routes and sites that aren't listed aren't compared, and may be lower.", "known_errors": "These solution energies haven't been checked against measurements. In compounds, activation energies were on average 51% off the measured ones, and 9 of 10 were too high. That misses our mark for the values. In tests, a final mesh 1.6 times as dense moved 9 solution energies by 0.03 eV on average (0.9% of their size, and 0.06 eV at most). Cells of twice the size moved 15 solution energies by 0.05 eV on average (1.4% of their size, and 0.19 eV at most). VASP in our DFT code's place moved 9 solution energies by 0.01 eV on average (0.3% of their size, and 0.03 eV at most).", "doubts": ["Some of these results are doubtful; see the notes after them."], "host": {"name": "Ti₅Si₃", "structure": "Mn₅Si₃ type", "space_group": "P6_3/mcm (193)", "r²SCAN lattice constants, Å": [7.444, 7.444, 5.113], "r²SCAN bulk modulus, GPa": 148, "supercell": "144 sites, at least 12.89 Å from their images", "formation energy, eV per atom": {"r²SCAN": -0.81, "PBEsol": -0.84, "RPBE": -0.75, "optB86b-vdW": -0.78}, "r²SCAN chemical potentials, in eV from the pure elements'": {"Ti-rich": {"Ti": 0.0, "Si": -2.17}, "Si-rich": {"Ti": -1.3, "Si": 0.0}}}, "sites": {"on the Ti site": {"solution energy, eV": {"against pure Ti": {"r²SCAN": 2.09, "PBEsol": 1.99, "RPBE": 1.98, "optB86b-vdW": 1.81}, "Ti-rich": {"r²SCAN": 2.09, "PBEsol": 1.99, "RPBE": 1.98, "optB86b-vdW": 1.81}, "Si-rich": {"r²SCAN": 0.79, "PBEsol": 0.65, "RPBE": 0.78, "optB86b-vdW": 0.57}}, "agreement": "r²SCAN, PBEsol, RPBE and optB86b-vdW put its value against pure Ti from 1.81 to 2.09 eV, a spread of 13% of r²SCAN's value.", "in r²SCAN": {"guest's nearest atoms' distances, Å": {"Si": [2.67, 2.67, 2.93, 2.96, 2.96], "Ti": [3.13, 3.13, 3.19, 3.19, 3.19, 3.19, 3.27, 3.27, 3.27, 3.27]}, "guest's moment, μB": 0.0, "relaxation volume, Å³": 12.0, "those distances in the perfect crystal, Å": {"Si": [2.56, 2.56, 2.66, 2.77, 2.77], "Ti": [3.12, 3.12, 3.12, 3.12, 3.16, 3.16, 3.16, 3.16, 3.23, 3.23]}, "guest's distance from the site, Å": 0.23, "largest move of a host atom, Å": 0.14, "strain energy of the fixed cell, eV": 0.03, "atoms around the guest (x y z from it, Å)": "Si -2.39 -1.20 0.00; Si 2.23 1.47 0.00; Si 1.46 -2.53 0.00; Si 0.64 -1.11 -2.67; Si 0.64 -1.10 2.67; Ti 0.16 3.12 0.00; Ti -2.79 1.42 0.00; Ti -1.78 -0.21 -2.64; Ti -1.78 -0.21 2.64; Ti 1.07 1.44 -2.64; Ti 1.07 1.44 2.64; Ti -0.82 -2.89 -1.29; Ti -0.82 -2.89 1.30; Ti 2.91 -0.74 -1.29; Ti 2.91 -0.74 1.30", "each Wyckoff site's energy over the lowest, with the quicker settings, eV": [["4d", 1.38], ["6g", 0.0]]}}, "on the Si site": {"solution energy, eV": {"against pure Si": {"r²SCAN": 6.26, "PBEsol": 6.06, "RPBE": 6.03, "optB86b-vdW": 5.79}, "Ti-rich": {"r²SCAN": 4.09, "PBEsol": 3.83, "RPBE": 4.03, "optB86b-vdW": 3.72}, "Si-rich": {"r²SCAN": 6.26, "PBEsol": 6.06, "RPBE": 6.03, "optB86b-vdW": 5.79}}, "agreement": "r²SCAN, PBEsol, RPBE and optB86b-vdW put its value against pure Si from 5.79 to 6.26 eV, a spread of 8% of r²SCAN's value.", "in r²SCAN": {"guest's nearest atoms' distances, Å": {"Ti": [2.69, 2.69, 2.74, 2.74, 2.74, 2.74, 2.95, 3.0, 3.0], "Si": [2.97, 2.98]}, "guest's moment, μB": 0.12, "relaxation volume, Å³": 14.4, "those distances in the perfect crystal, Å": {"Ti": [2.56, 2.56, 2.63, 2.63, 2.63, 2.63, 2.66, 2.77, 2.77], "Si": [3.02, 3.02]}, "guest's distance from the site, Å": 0.03, "largest move of a host atom, Å": 0.26, "strain energy of the fixed cell, eV": 0.04, "atoms around the guest (x y z from it, Å)": "Ti 2.53 -0.91 0.00; Ti -0.47 -2.65 0.00; Ti 1.51 1.87 -1.31; Ti -2.38 -0.37 -1.31; Ti -2.37 -0.38 1.31; Ti 1.51 1.87 1.31; Ti -1.48 2.56 0.00; Si -0.81 1.41 -2.49; Si -0.81 1.41 2.49; Ti 0.56 -0.97 -2.78; Ti 0.56 -0.97 2.78"}}}, "compared": {"Ti-rich": {"lowest of these sites": {"r²SCAN": "Ti site", "PBEsol": "Ti site", "RPBE": "Ti site", "optB86b-vdW": "Ti site"}, "each route's highest saddle over the guest on its lowest site, eV": {"by Ti vacancies": {"r²SCAN": 5.65, "PBEsol": 5.68, "RPBE": 5.18, "optB86b-vdW": 5.46}}}, "Si-rich": {"lowest of these sites": {"r²SCAN": "Ti site", "PBEsol": "Ti site", "RPBE": "Ti site", "optB86b-vdW": "Ti site"}, "each route's highest saddle over the guest on its lowest site, eV": {"by Ti vacancies": {"r²SCAN": 4.35, "PBEsol": 4.33, "RPBE": 3.98, "optB86b-vdW": 4.22}}}}, "notes_on_the_results": {"doubts": ["The route by Ti vacancies has doubts, which its own record lists."]}, "run_times": ["r²SCAN relaxation of the perfect supercell, in our DFT code (144 atoms): 132 s on 16 vCPUs (AMD EPYC).", "r²SCAN single points at the full cutoff, on the fine mesh with a search for lower electronic states, and on the coarse mesh, in our DFT code (144 atoms): 1,320 s on 32 vCPUs (AMD EPYC).", "single points in PBEsol, RPBE, optB86b-vdW, in our DFT code (144 atoms): 230 s on 8 vCPUs (AMD EPYC).", "relaxations of a reference crystal or molecule in each functional, in our DFT code, 8 runs (2 to 16 atoms): 5 to 34 s each on 8 vCPUs (AMD EPYC, Intel Xeon 6975P-C).", "a search for single sites' forms with the learned potential PET-OMat-S 1.0, which only proposes structures, 2 runs (144 atoms): 42 to 96 s each on 4 vCPUs (Intel Xeon).", "r²SCAN relaxations of one site, in our DFT code, 2 runs (144 atoms): 245 to 333 s each on 8 vCPUs (Intel Xeon 6975P-C).", "r²SCAN single points at the full cutoff, on the fine mesh with a search for lower electronic states, and on the coarse mesh, in our DFT code, 2 runs (144 atoms): 78 to 193 s each on one H100.", "single points in PBEsol, RPBE, optB86b-vdW, in our DFT code, 2 runs (144 atoms): 17 to 38 s each on one H100."]}